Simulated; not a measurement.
{"formula": "Ca2RhPt3Sb4", "space_group": "P-4m2", "property": "relaxed structure and formation energy", "method": {"name": "r²SCAN", "program": "our DFT code", "known_error": "On compounds other than oxides and halides in our tests, it missed measured formation enthalpies by 0.06 eV per atom and volumes by 1.6% on average. Its competing phases and elements may have used any of our builds. Put on one zero, their energies agreed within 0.13 meV per atom in nine of ten, but about one magnetic run in fifty ended in another state."}, "notes": ["A learned potential took the relaxation's first steps, and DFT finished it. No distortion of lower symmetry was looked for, except any that an order of spins or orbitals brings, so the crystal may be unstable against one.", "The values with spin–orbit coupling rest on a further run, with no atom moved. All the others leave it out. In our tests on six compounds, our DFT code and VASP differed by 0.01 eV per atom on average in the coupling's effect on the formation energy.", "The hull is built from a list of measured and predicted phases of these elements, in the same method. Most of those were relaxed by a learned potential and then loosely by DFT, which in a few left the potential's cell as it was.", "In our tests the cohesive energies of 22 transition metals missed by 0.4 eV per atom on average, and a compound carries its elements' errors in proportion.", "The states at the Fermi level are averaged over about 0.1 eV.", "A label such as Pt1 counts that element's sites, in the structure's order.", "The formation energy is relative to fcc Ca, fcc Rh, fcc Pt and rhombohedral Sb.", "Our list of phases has no other structure of this formula, so none was compared."], "values": {"formation_energy_eV_per_atom": -0.751, "energy_above_hull_meV_per_atom": 105, "cohesive_energy_eV_per_atom": 4.43, "band_gap_eV": 0.0, "states_at_fermi_level_per_eV_per_atom": 0.58, "unenhanced_sommerfeld_coefficient_mJ_per_K2_per_mol_of_atoms": 1.36, "density_g_per_cm3": 9.31, "volume_Å3_per_atom": 22.38, "magnetic_order": "none", "formation_energy_with_spin_orbit_eV_per_atom": -0.728, "band_gap_with_spin_orbit_eV": 0.0, "states_at_fermi_level_with_spin_orbit_per_eV_per_atom": 0.58, "dimensions_of_bonding": 3, "is_polar": false, "nearest_neighbours_Å": {"Pt–Sb": 2.59, "Rh–Sb": 2.65, "Ca–Rh": 3.4}, "neighbours": {"Ca": "2 Rh at 3.40 Å, 6 Pt (2 at 3.40 and 4 at 3.53 Å) and 8 Sb (4 at 3.44 and 4 at 3.64 Å) [1 more Sb at 3.87 Å]", "Rh": "4 Sb at 2.65 Å, 4 Pt at 3.23 Å and 4 Ca at 3.40 Å", "Pt1": "4 Sb at 2.65 Å, 4 Rh at 3.23 Å and 4 Ca at 3.40 Å", "Pt2": "5 Sb (1 at 2.59 and 4 at 2.69 Å) and 4 Ca at 3.53 Å", "Sb1 and Sb2": "4 Pt at 2.69 Å, 4 Sb at 3.23 Å and 4 Ca at 3.64 Å [distorted cuboctahedron]", "Sb3": "3 Pt (1 at 2.59 and 2 at 2.65 Å), 2 Rh at 2.65 Å and 4 Ca at 3.44 Å [1 more Ca at 3.87 Å]"}, "lowest_mixture_of_other_formulas": [{"formula": "CaPtSb", "space_group": "Pnma", "share_of_atoms": 0.5, "formation_energy_eV_per_atom": -1.086, "structure_is_from": "the Materials Project"}, {"formula": "PtSb2", "space_group": "Pa-3", "share_of_atoms": 0.2, "formation_energy_eV_per_atom": -0.53, "structure_is_from": "the Materials Project"}, {"formula": "RhSb", "space_group": "Pnma", "share_of_atoms": 0.2, "formation_energy_eV_per_atom": -0.524, "structure_is_from": "the Materials Project"}, {"formula": "CaPt2", "space_group": "Fd-3m", "share_of_atoms": 0.1, "formation_energy_eV_per_atom": -1.024, "structure_is_from": "the Materials Project"}], "energy_above_that_mixture_meV_per_atom": 105}, "structure": {"cell": {"a": 4.57, "c": 10.719}, "sites": [["Ca", "2g", 0, 0.5, 0.2351], ["Rh", "1a", 0, 0, 0], ["Pt", "1b", 0.5, 0.5, 0], ["Pt", "2g", 0, 0.5, 0.6328], ["Sb", "1c", 0.5, 0.5, 0.5], ["Sb", "1d", 0, 0, 0.5], ["Sb", "2g", 0, 0.5, 0.8741]], "relaxed_in": "r²SCAN", "before_relaxation": {"source": "a calculated one from the Alexandria database", "space_group": "P-4m2", "cell": {"a": 4.62, "c": 10.733}, "sites": [["Ca", "2g", 0, 0.5, 0.2332], ["Rh", "1a", 0, 0, 0], ["Pt", "1b", 0.5, 0.5, 0], ["Pt", "2g", 0, 0.5, 0.633], ["Sb", "1c", 0.5, 0.5, 0.5], ["Sb", "1d", 0, 0, 0.5], ["Sb", "2g", 0, 0.5, 0.8752]]}}, "notes_on_the_results": {"notes": ["No lower state came from starting with parallel or opposed spins."]}, "run_times": {"relaxation_and_ground_state": ["The learned potential PET-MAD, first guess at the structure, which DFT may not use (10 atoms): 13 s on 4 vCPUs (AMD EPYC).", "Our DFT code, r²SCAN single point, 8 runs: from 18 s (10 atoms, 144 k-points, light settings) to 1.8 min (20 atoms, 72 k-points, spin-polarised, light settings) on 4 vCPUs (Intel Xeon), summing to 6.3 min.", "Our DFT code, r²SCAN single point (20 atoms, 72 k-points, spin-polarised, light settings): 40 s on 16 vCPUs (Intel Xeon).", "Our DFT code, r²SCAN relaxation (10 atoms, 192 k-points, 5 steps): 12 s on 16 vCPUs (Intel Xeon).", "Our DFT code, r²SCAN single point with band energies (10 atoms, 196 k-points, bands at 121 k-points): 26 s on 16 vCPUs (Intel Xeon).", "Our DFT code, r²SCAN single point with density of states (10 atoms, 147 k-points, 1,176-point k-mesh for the density of states): 15 s on 16 vCPUs (Intel Xeon).", "Our DFT code, r²SCAN+SOC single point with density of states (10 atoms, 147 k-points, 1,176-point k-mesh for the density of states): 64 s on 16 vCPUs (Intel Xeon).", "Together these used 68 vCPU-minutes."]}}